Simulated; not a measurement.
{"formula": "CsLi2LaI6", "space_group": "R-3", "property": "band gap", "method": {"name": "HSE06, without phonons or spin–orbit coupling, but for the values that name the coupling", "program": "dft"}, "notes": ["The change that spin–orbit coupling makes to the gap is from HSE06 made self-consistent with it.", "Coordinates of k are in the reciprocal axes of the conventional cell."], "structure": {"cell": {"a": 7.612, "c": 27.587}, "sites": [["Cs", "3a", 0, 0, 0], ["Li", "6c", 0, 0, 0.1673], ["La", "3b", 0, 0, 0.5], ["I", "18f", 0.0052, 0.3492, 0.4369]], "relaxed_in": "r²SCAN+rVV10", "starting_structure": "a calculated one from the Alexandria database"}, "values": {"band_gap_eV": 4.34, "gap_type": "indirect", "valence_top_at": "Γ", "conduction_bottom_at": "zone-boundary point k = (0, 0.5, 1)", "least_direct_gap_eV": 4.57, "least_direct_gap_at": "Γ", "band_gap_with_spin_orbit_eV": 3.97, "least_direct_gap_with_spin_orbit_eV": 4.2}, "ground_state": {"method": "r²SCAN+rVV10", "program": "dft", "energy_above_hull_meV_per_atom": 50, "band_gap_eV": 3.62, "band_gap_with_spin_orbit_eV": 3.23, "magnetic_order": "none"}, "notes_on_the_results": {"on_the_method": {"known_error": "In our tests on ten ionic halides to which it gave 4 to 6 eV, HSE06 was 1.1 to 2.6 eV narrower than the measured band gap."}}, "run_times": {"this_property": ["HSE06 single point with band energies, 2 runs (10 atoms, 16 k-points): 12 s (bands at 1 k-point) and 36 s (bands at 2 k-points) on 16 vCPUs (Intel Xeon).", "HSE06+SOC single point with band energies (10 atoms, 16 k-points, bands at 1 k-point): 1.7 min on 32 vCPUs (Intel Xeon).", "Together these used 68 vCPU-minutes."]}}